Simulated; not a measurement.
{"formula": "Mn2C", "space_group": "Pnnm", "property": "magnetic moments under pressure", "method": {"name": "r²SCAN, from cells of slightly less and more volume with the shape and atoms relaxed, at 0 K", "program": "dft", "known_error": "In our tests of r²SCAN on three strongly magnetic metals, the net moment's fall with pressure was within 12% of the measured one in two of them, but three times too small in YFe₂, and in 29 crystals whose d ln m/d ln V was 1 or more, another meta-GGA found no magnetic order in half, and typically differed by a factor of two in the rest."}, "notes": ["The remaining notes are on the crystal's structure and ground state.", "r²SCAN can give a metal moments that are too large, or that the real one lacks, and can choose the wrong order."], "caution": "Some of these results are doubtful; see the notes after them.", "values": {"log_moment_slope_with_log_volume": null, "hydrostatic_bulk_modulus_GPa": null}, "structure": {"cell": {"a": 4.606, "b": 4.713, "c": 2.92}, "sites": [["Mn", "4g", 0.287, 0.3119, 0], ["C", "2a", 0, 0, 0]], "relaxed_in": "r²SCAN", "starting_structure": "a calculated one, made by putting other elements into a structure from the Materials Project or the Crystallography Open Database and relaxing it with the learned potential PET-OMat"}, "ground_state": {"method": "r²SCAN", "program": "dft", "energy_above_hull_meV_per_atom": 0, "magnetic_order": "ferromagnetic"}, "notes_on_the_results": {"notes": ["Under pressure the cell's shape doesn't follow smoothly, so the numbers that follow may be far off, and don't count as results. With 2% less and more volume (steps of 0.02 in ln V), and the shape and atoms relaxed, in the same magnetic order, the pressure changes by +2.85 and −2.62 GPa, which is a bulk modulus of 137 GPa. Each 1% of volume changes a by 0.69%, b by −0.02% and c by 0.33%. The integral of the spin density's size, which is 2.04 μB per atom, changes by −2.08% when squeezed and by +2.21% when stretched, so d ln m/d ln V is 1.07. The net moment changes by −0.105 and +0.113 μB per formula unit."]}, "run_times": {"this_property": ["r²SCAN relaxation in a fixed cell, 8 runs (6 atoms, 1,344 k-points, spin-polarised): from 11 s (1 step) to 26 s (4 steps) on 16 vCPUs (AMD EPYC), summing to 2.2 min."]}}